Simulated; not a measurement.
{"formula": "ZnCr2O6", "space_group": "C2/m", "property": "band gap", "method": {"name": "HSE06, without phonons or spin–orbit coupling", "program": "dft", "known_error": "In our tests on 44 magnetic insulators of 3d metals, HSE06 missed the measured gap, mostly an edge of absorption, by 0.7 eV on average, and was usually too wide."}, "notes": ["Whether the gap is direct is judged in the zone of the magnetic cell, which is twice as large as the crystal's primitive cell and folds its bands.", "The remaining notes are on the crystal's structure and ground state.", "r²SCAN+U can choose the wrong magnetic order, or give one to a crystal that really has none."], "values": {"band_gap_eV": 2.31, "gap_type": "indirect", "least_direct_gap_eV": 2.86, "sizes_of_the_largest_moments_within_atomic_spheres_μB": {"Cr": 0.82, "O": 0.12}}, "structure": {"cell": {"a": 9.72, "b": 3.531, "c": 6.616, "beta": 101.97}, "sites": [["Zn", "2a", 0, 0, 0], ["Cr", "4i", 0.2409, 0, 0.679], ["O", "4i", 0.093, 0, 0.7484], ["O", "4i", 0.227, 0, 0.3866], ["O", "4i", 0.3802, 0, 0.8833]], "relaxed_in": "r²SCAN+U (U = 1 eV on Cr)", "starting_structure": "a calculated one from the Alexandria database"}, "ground_state": {"method": "r²SCAN+U", "program": "dft", "energy_above_hull_meV_per_atom": 122, "band_gap_eV": 0.79, "magnetic_order": "antiferromagnetic"}, "run_times": {"this_property": ["HSE06 single point with band energies (18 atoms, 36 k-points, bands at 5 k-points, spin-polarised): 29 s on 16 vCPUs (AMD EPYC)."]}}